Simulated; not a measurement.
{"formula": "Nd2Zn5Sn", "space_group": "Cmcm", "property": "surface energy and work function", "of": {"face": "(0 0 1)", "termination": "half a plane of NdZnSn, with Zn at 1.27 Å beneath it as cut"}, "method": {"name": "r²SCAN on a slab", "program": "our DFT code", "known_error": "In our r²SCAN tests, work functions were 0.2 eV too low on average and up to 0.7 (37 faces of 16 crystals), and five elements' mean surface energies within 21% of measurement; compounds' are untested."}, "notes": ["The surface stress is rough: in our test on one face of a metal, it went from 0.8 to 1.9 N/m with the mesh and the thickness.", "The cut leaves half of one plane on each side, and a face that ends in a whole plane can have very different values.", "The cut breaks 24.7 Nd–Zn (3.12 to 3.61 Å), 11.0 Zn–Zn (2.54 to 2.87 Å), 5.5 Nd–Sn (3.29 Å) and 2.7 Zn–Sn (2.70 Å) bonds per nm², for the two new faces together.", "The slab is bare and stoichiometric. A learned potential (PET-OMat) chose its cut and starting positions, from which r²SCAN relaxed it. A reconstruction may have been missed, and no other thickness was tried.", "The values leave out spin–orbit coupling.", "The remaining notes are on the crystal's structure and ground state.", "Nd is calculated as trivalent, with its 4f electrons held in the core, so their moment and levels are left out. Its PAW file is pslibrary's, regenerated with an added f projector that was set by agreement with VASP.", "The ground state's values with spin–orbit coupling are our DFT code's without it, plus the changes that VASP finds in r²SCAN, since our DFT code can't add it with our PAW files that hold 4f electrons in the core."], "caution": "Some of these results are doubtful; see the notes after them.", "values": {"surface_energy_J_per_m2": 1.21, "work_function_eV": 3.59, "tensile_surface_stress_averaged_over_directions_N_per_m": 0.2, "outer_atoms_move_out_from_slab_middle_A": {"Zn": -1.39, "Nd": -0.16, "Sn": -0.09}}, "structure": {"cell": {"a": 4.43, "b": 16.484, "c": 9.015}, "sites": [["Nd", "4a", 0, 0, 0], ["Nd", "4c", 0, 0.2053, 0.25], ["Zn", "4c", 0, 0.3943, 0.25], ["Zn", "8f", 0, 0.1855, 0.6092], ["Zn", "8f", 0, 0.3433, 0.5154], ["Sn", "4c", 0, 0.5549, 0.25]], "relaxed_in": "r²SCAN", "starting_structure": "a measured one from the Crystallography Open Database", "slab": {"atoms": 64, "thickness_A": 18.0, "surface_cell": {"a": 4.43, "b": 16.48, "gamma": 90.0}}}, "ground_state": {"method": "r²SCAN", "program": "our DFT code", "energy_above_hull_meV_per_atom": 0, "magnetic_order_without_4f_moments": "none"}, "notes_on_the_results": {"notes": ["Relaxing forms new Zn–Zn bonds of 2.62 Å in place of severed ones.", "It moves Zn atoms by up to 1.9 Å, so the values are of a face that has rearranged, and may no longer end as it was cut.", "Another cut of this face gives 1.24 J/m², as the mean of its two sides."]}, "run_times": {"this_property": ["The learned potential PET-OMat, first guess at the structure, which DFT may not use (16 atoms): 9 s on 4 vCPUs (Intel Xeon).", "The learned potential PET-OMat, screening and relaxations of candidate slabs, 3 runs (at most 112 atoms): from 38 s (1 face) to 6.1 min (14 faces) on 16 vCPUs (Intel Xeon), summing to 8.6 min.", "Our DFT code, r²SCAN relaxation in a fixed cell, 5 runs (cell with vacuum): from 36 s (32 atoms, 36 k-points, 5 steps) to 5.7 min (32 atoms, 45 k-points, 9 steps) on 16 vCPUs, summing to 13 min.", "Our DFT code, r²SCAN single point, 10 runs: from 28 s (16 atoms, 624 k-points) to 3.5 min (64 atoms, 52 k-points, cell with vacuum) on 16 vCPUs, summing to 14 min.", "Together these used 9.5 vCPU-hours.", "These runs were for 5 cuts of its faces together."]}}